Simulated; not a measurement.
{"formula": "La2Pd3AlSi4", "space_group": "P-4m2", "property": "orbital make-up of the electronic states", "method": {"name": "r²SCAN, with Löwdin's projections of the states", "program": "our DFT code", "known_error": "In our tests on 61 crystals, our DFT code and VASP agreed within 0.05 eV on a centre and 1 point on a share nine times in ten, but another choice of orbitals often changes a share by 10 to 60% of itself, and typically moves a centre by 0.1 eV, or by 0.3 for an early metal's d and 0.7 for a metal's p."}, "notes": ["Our DFT code projects the states on free atoms' orbitals, made orthogonal by Löwdin's method, and our own script averages over energy, so counts and shares are approximate.", "A shell's centre is the mean energy of the middle 80% of its filled states, over all its element's atoms, and its marks are the means around their 10% and 90% points. Its count includes its share of the bonds, so a formally empty shell has one too.", "Energies are from the Fermi level, and states are counted down to −12 eV, or −17 for La 5d, Al 3p and Si 3p. A shell may have gaps between its marks, so its centre is a mean and needn't be a level. Weight in a distant band can pull a mark far out, and the centre too.", "Densities of states are of both spins, and are converged to about 5%, except beside narrow peaks and in dips. Those at the Fermi level are averaged over about 0.1 eV, so beside a steep edge they take in its tail.", "The rest of the states lies in shells that aren't named, such as most elements' outer s, or in no orbital, as between the atoms. Most metals' empty p shells aren't projected on, so their neighbours' counts and shares take in part of that weight.", "The d shell of La is wide enough to take in part of the neighbours' states, so its weight in the filled states and at the Fermi level can be too high.", "The f shell of La is empty in the free atom, so its count is mixed in from other states, and its weight in the filled states and at the Fermi level depends much on the projection."], "values": {"filled_shells": {"La 5d": {"electrons_per_atom": 2.3, "centre_eV": -2.73, "lower_mark_eV": -7.8, "upper_mark_eV": -0.5}, "La 4f": {"electrons_per_atom": 0.2, "centre_eV": -1.99, "lower_mark_eV": -5.6, "upper_mark_eV": -0.2}, "Pd 4d": {"electrons_per_atom": 9.2, "centre_eV": -4.12, "lower_mark_eV": -5.9, "upper_mark_eV": -2.2}, "Al 3p": {"electrons_per_atom": 2.1, "centre_eV": -4.27, "lower_mark_eV": -8.8, "upper_mark_eV": -1.2}, "Si 3p": {"electrons_per_atom": 2.8, "centre_eV": -3.36, "lower_mark_eV": -6.6, "upper_mark_eV": -0.8}}, "states_at_the_fermi_level_per_eV_per_atom": 0.35, "mean_states_per_eV_per_atom_in_ranges_from_the_fermi_level": {"−1.5 to 0 eV": 0.47, "−0.3 to 0 eV": 0.34, "0 to 0.3 eV": 0.35, "0 to 1.5 eV": 0.3}, "shares_at_the_fermi_level_percent": {"Si 3p": 34, "La 5d": 30, "Pd 4d": 15, "La 4f": 5, "Al 3p": 3, "the rest": 13}, "states_at_the_fermi_level_per_eV_per_atom_of_its_element": {"La 5d": 0.52, "La 4f": 0.089, "Pd 4d": 0.18, "Al 3p": 0.12, "Si 3p": 0.29}}, "structure": {"cell": {"a": 4.23, "c": 10.333}, "sites": [["La", "2g", 0, 0.5, 0.2573], ["Pd", "1a", 0, 0, 0], ["Pd", "2g", 0, 0.5, 0.6186], ["Al", "1b", 0.5, 0.5, 0], ["Si", "1c", 0.5, 0.5, 0.5], ["Si", "1d", 0, 0, 0.5], ["Si", "2g", 0, 0.5, 0.859]], "relaxed_in": "r²SCAN", "starting_structure": "a calculated one from the Alexandria database"}, "ground_state": {"method": "r²SCAN", "program": "our DFT code", "energy_above_hull_meV_per_atom": 36, "magnetic_order": "none"}, "notes_on_the_results": {"notes": ["Within 1.5 eV of the Fermi level the density of states, per eV and atom and averaged over about 0.1 eV, is highest (0.70) at −1.35 eV. Within 1.5 eV of the Fermi level it is lowest (0.22) at +1.00 eV."]}, "run_times": {"this_property": ["Our DFT code, r²SCAN single point with density of states (10 atoms, 324 k-points, 1,792-point k-mesh for the density of states): 27 s on 16 vCPUs (AMD EPYC)."]}}